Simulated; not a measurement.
{"formula": "SrHg2O2Cl2", "space_group": "P2_1/c", "property": "point defect", "of": {"defect": "O vacancy", "site": ["O", "4e", 0.1522, 0.6827, 0.7288]}, "method": {"name": "DD-RSH-CAM supercell at one k-point, with the atoms held where r²SCAN left them after a search in PBEsol, and corrected for its size", "program": "VASP 6.6.1, with our DFT code for the band gap and the permittivities, and pydefect 0.10.1 for the correction", "known_error": "Seven anion vacancies' levels were 0.2 eV from measured ones on average."}, "notes": ["Charges from +2 to 0 were calculated, in a supercell of 56 atoms whose images lie 10.9 Å apart. There, at one mean-value k-point, away from Γ, VASP relaxed nine defect structures with PBEsol, and then, with r²SCAN, the best at each charge that the defect held. A relaxation stops, often at its first step in the second functional, once it is predicted to gain under 4 meV more in the first or 8 meV in the second, and that gain is counted. One that runs out of steps may have up to 50 meV left. The size correction (after Kumagai and Oba) uses a static permittivity of 9.7 to 10.9 by axis. Of two sites it is on the one that is lowest at a charge of +2, by 0.39 eV in PBEsol. Its other charges were started only there, and on another site its levels may differ.", "In our tests on nine oxides of Zn, Cd or main-group metals, DD-RSH-CAM's gap was always wider than the measured one, by 0.7 eV on average. So this gap may be too wide, and levels may lie nearer one edge or both than is given.", "The remaining notes are on the crystal's structure and ground state.", "The gap in r²SCAN is typically 20 to 30% too narrow, by our tests."], "caution": "Some of these results are doubtful; see the notes after them.", "values": {"host_band_gap_eV": 4.27, "stable_charges": [2, 0], "further_charges_may_be_stable": true, "transition_levels": [{"charges": "+2/0", "above_valence_band_eV": 2.31, "below_conduction_band_eV": 1.96}]}, "structure": {"cell": {"a": 8.297, "b": 7.103, "c": 11.597, "beta": 122.32}, "sites": [["Sr", "4e", 0.1523, 0.1236, 0.3752], ["Hg", "4e", 0.233, 0.5629, 0.6051], ["Hg", "4e", 0.397, 0.6696, 0.3658], ["O", "4e", 0.1522, 0.6827, 0.7288], ["O", "4e", 0.3266, 0.0767, 0.9972], ["Cl", "4e", 0.0924, 0.1777, 0.6273], ["Cl", "4e", 0.4572, 0.6024, 0.1137]], "relaxed_in": "r²SCAN", "starting_structure": "a calculated one from the Materials Project"}, "ground_state": {"method": "r²SCAN", "program": "our DFT code", "energy_above_hull_meV_per_atom": 0, "magnetic_order": "none"}, "notes_on_the_results": {"notes": ["VASP then ran DD-RSH-CAM on three of the defect's structures and on the perfect cell, with the atoms held. Those are the states that were stable in r²SCAN or might become so, and the hybrid hasn't tested any other charge. The valence-band top is the perfect cell's highest level, moved by r²SCAN's step from its k-point to the true top, and the gap of 4.3 eV is DD-RSH-CAM's by our DFT code. These values leave out spin–orbit coupling, which narrows the ground state's gap by 0.03 eV. DD-RSH-CAM's share of exact exchange falls from 100% at short range to 25% at long range, which is the inverse of the crystal's electronic permittivity, and is half way between at 0.4 Å.", "As the Fermi level rises through the gap, the defect's charge goes from +2 to 0. (+2/0) lies 2.31 eV above the valence-band top and 1.96 eV below the conduction-band bottom. It takes more than one electron at once (negative U), and there the charge +1 lies 0.65 eV higher. No negative state was found to be stable in the gap.", "Counting from the valence-band top, the study from r²SCAN's energies, in HSE06's gap of 3.1 eV, has (+2/0) at 1.33 eV. That puts (+2/0) 1.76 eV below HSE06's conduction-band bottom.", "At a charge of +2, one Cl atom nearby moves 3.2 Å, into the empty site, and then has 2 Hg at 2.56 to 2.63 Å and 2 Sr at 2.93 to 2.97 Å. At a charge of 0, its 2 nearest Hg (at first 2.07 Å away) move about 0.3 Å inwards.", "No run was made at a negative charge, since the search stops where PBEsol shows no level of the defect's own for more electrons, so such a state isn't ruled out.", "At a charge of +2 it has in effect become Cl on O's site beside a vacancy of Cl. No barrier to that change was calculated, so a plain vacancy may persist, with other levels. Only the nearest neighbours are listed, so longer bonds may be left out."]}, "run_times": {"this_property": ["Our DFT code, r²SCAN DFPT permittivity and Born charges with their ground state (28 atoms, 36 k-points, further k-points of its own for the field's response): 58 s on 16 vCPUs (AMD EPYC 9R45).", "Our DFT code, RPA@r²SCAN dielectric matrix at one q-point with its ground state (28 atoms, 2 k-points, 2,409 empty bands, 100 eV screening cutoff): 2.4 min on 16 vCPUs (AMD EPYC).", "Our DFT code, DD-RSH-CAM single point (28 atoms, 18 k-points): 2.5 min on 32 vCPUs (Intel Xeon).", "Our DFT code, DD-RSH-CAM's screened stand-in single point with band energies (28 atoms, 18 k-points, bands at 1 k-point): 2.3 min on 32 vCPUs (AMD EPYC).", "Our DFT code, r²SCAN single point (28 atoms, 18 k-points): 21 s on 4 vCPUs (Intel Xeon).", "Our DFT code, HSE06 single point with band energies (28 atoms, 18 k-points, bands at 1 k-point): 3.6 min on 32 vCPUs (Intel Xeon).", "Our DFT code, r²SCAN single point with band energies (28 atoms, 36 k-points, bands at 4 k-points): 13 s on 16 vCPUs (AMD EPYC).", "Our DFT code, r²SCAN DFPT Γ-point phonons, permittivity and Born charges with their ground state (28 atoms, 36 k-points, further k-points of its own for the field's response): 4.4 min on 16 vCPUs (Intel Xeon).", "pydefect, finite-size charge corrections, 9 runs: 2 to 4 s each on 4 vCPUs, summing to 20 s.", "Its runs, timed or not, include those on the perfect crystal, and the semilocal search for the defect's structures."]}}